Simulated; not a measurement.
{"formula": "YCo2Ge2", "space_group": "I4/mmm", "property": "magnetic ordering temperature, exchange couplings and magnons", "method": {"name": "r²SCAN linear response, with a classical Monte Carlo", "program": "The DFT code and UppASD 6.0.2"}, "notes": ["The spins are turned slightly, with all the electrons free to relax, and the energy is mapped on E = −Σ J e·e over pairs of unit vectors, so a positive J favours parallel spins.", "The Curie–Weiss temperature is much rougher than an ordering temperature, and can have the wrong sign where couplings compete.", "A coupling's neighbours are the number of such pairs that an atom of its first site has, on average.", "The remaining notes are on the crystal's structure and ground state.", "r²SCAN can give a metal moments that are too large, or that the real one lacks, and can choose the wrong order."], "caution": "Some of these results are doubtful; see the notes after them.", "values": {"neel_temperature_K": 129, "mean_field_temperature_K": 184, "curie_weiss_temperature_K": -251, "model_keeps_the_order": true, "magnon_bandwidth_meV": 228, "fastest_magnon_speed_km_per_s": 99, "slowest_magnon_speed_km_per_s": 36, "mean_spins_with_what_they_induce_μB": {"Co": 0.8}, "chief_couplings": [{"pair": "Co–Co", "distance_Å": 2.83, "neighbours": 2, "spins": "opposed", "J_meV": -18.8}, {"pair": "Co–Co", "distance_Å": 2.83, "neighbours": 2, "spins": "parallel", "J_meV": -1.4}, {"pair": "Co–Co", "distance_Å": 4.0, "neighbours": 4, "spins": "opposed", "J_meV": -8.0}, {"pair": "Co–Co", "distance_Å": 5.66, "neighbours": 2, "spins": "parallel", "J_meV": 4.7}, {"pair": "Co–Co", "distance_Å": 5.66, "neighbours": 2, "spins": "parallel", "J_meV": -2.4}, {"pair": "Co–Co", "distance_Å": 5.68, "neighbours": 4, "spins": "opposed", "J_meV": 0.7}, {"pair": "Co–Co", "distance_Å": 5.68, "neighbours": 4, "spins": "parallel", "J_meV": 0.1}, {"pair": "Co–Co", "distance_Å": 6.33, "neighbours": 8, "spins": "half opposed", "J_meV": -1.2}, {"pair": "Co–Co", "distance_Å": 6.35, "neighbours": 4, "spins": "parallel", "J_meV": 2.1}, {"pair": "Co–Co", "distance_Å": 6.35, "neighbours": 4, "spins": "parallel", "J_meV": 0.9}]}, "structure": {"cell": {"a": 4.003, "c": 9.854}, "sites": [["Y", "2a", 0, 0, 0], ["Co", "4d", 0, 0.5, 0.25], ["Ge", "4e", 0, 0, 0.3693]], "relaxed_in": "r²SCAN", "starting_structure": "a calculated one from the Materials Project"}, "measured": ["Measurements find no magnetic order, by magnetisation, on a single crystal (Kong et al., arXiv:1311.3321, 2013)."], "ground_state": {"method": "r²SCAN", "program": "dft", "energy_above_hull_meV_per_atom": 0, "magnetic_order": "antiferromagnetic"}, "notes_on_the_results": {"notes": ["In this calculation it is a metal.", "All of one atom's couplings add up to: Co +79.1 meV. In such a sum each counts as positive where it favours this order. The model fades them out between 12 and 24 Å, and each sum is of the faded ones, though the chief couplings are given whole. Pairs that the crystal's symmetry relates have different couplings in this order, which no Heisenberg model on a rigid lattice would give. One cause may be that the order strains the cell, so that the pairs' lengths differ from those listed by up to 0.06 Å. The couplings are therefore averaged for all but the magnons, and then add up to: Co +47.4 meV. In the model, parallel spins lie 56 meV per spin above this order, with the structure held.", "In the model this order is stable against every small turn, so no spiral, canting or other order lies lower.", "Moments this small change their size as they turn, which the model leaves out, so the temperatures may be wrong by a factor of two or more. Couplings that oppose this order cancel 48% of those that favour it. The Monte Carlo's figure is sensitive to errors in that share.", "The magnons are from linear spin-wave theory without anisotropy. The higher magnons would be broadened by the electrons' spin flips. The model holds these small moments at a fixed size, so its magnons may be far off.", "The response is on a k-mesh of 675 points, with a smearing of 0.1 eV.", "A metal's distant couplings converge slowly. In our test on 142 metals of up to 16 atoms, by the force theorem, a k-mesh 1.5 times as fine, with the couplings faded out by 36 Å, changed the mean-field temperature by a median 1%. It changed those stiffnesses and magnon speeds that we would give as values by a median 3%, and one in ten by over 14%, and it reversed the order's stability against small turns in 9 of the metals.", "The remaining notes are on the crystal's structure and ground state.", "In its magnetic order, a distortion strains the crystal by up to 1.1%, which is averaged out in the structure that is given."]}, "run_times": {"this_property": ["r²SCAN single point (10 atoms, 90 k-points, spin-polarised, light settings): 27 s on 4 vCPUs (Intel Xeon).", "r²SCAN single point with exchange couplings (10 atoms, 675 k-points, spin-polarised): 21 min on 8 vCPUs (Intel Xeon).", "UppASD, classical Heisenberg Monte Carlo temperature scan with the model's ground state and spin waves (4 spins and 2,896 couplings per cell, supercells of some thousands of spins): 6.0 min on 4 vCPUs (AMD EPYC).", "Together these used 3.2 vCPU-hours."]}}